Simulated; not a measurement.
{"formula": "MnAl", "space_group": "Pmma", "property": "Bader charges", "method": {"name": "r²SCAN, with Bader's analysis of the density", "program": "our DFT code", "known_error": "In our tests on over 100 crystals, our DFT code's and VASP's mean charges of an element differed by 0.01 e in the median, and by about 0.3 e at most, in perchlorates, where our DFT code's match a calculation with all the electrons."}, "notes": ["Sites are numbered by element in the order of the structure's list, and are given only where an element's atoms differ by 0.05 e or more.", "A Bader charge is not an oxidation state: in a salt it's usually smaller, and in an alloy it also counts how the atoms share the space.", "Our own script averages the atoms' charges, and gives any maximum of the density on a bond between two like atoms of a non-metal or metalloid to those atoms.", "Electrons between the atoms, as in an electride, count as an atom's unless the density has a maximum there.", "The remaining notes are on the crystal's structure and ground state.", "r²SCAN can give a metal moments that are too large, or that the real one lacks, and can choose the wrong order.", "r²SCAN's large moments on Mn made several metals' volumes over 5% too large in our tests."], "caution": "The crystal's structure or ground state is in some doubt; see the notes after the results.", "structure": {"cell": {"a": 13.201, "b": 2.786, "c": 4.554}, "sites": [["Mn", "2e", 0.25, 0, 0.0574], ["Mn", "4i", 0.0821, 0, 0.6861], ["Al", "2f", 0.25, 0.5, 0.5624], ["Al", "4j", 0.0836, 0.5, 0.1872]], "relaxed_in": "r²SCAN", "starting_structure": "a calculated one from the Alexandria database"}, "values": {"mean_charges_e": {"Mn": -0.48, "Al": 0.48}, "charges_of_unlike_sites_e": {"Al1": 0.37, "Al2": 0.54}, "mean_basin_volumes_Å3": {"Mn": 15.7, "Al": 12.2}}, "ground_state": {"method": "r²SCAN", "program": "our DFT code", "energy_above_hull_meV_per_atom": 11, "magnetic_order": "antiferromagnetic"}, "notes_on_the_results": {"notes": ["The remaining notes are on the crystal's structure and ground state.", "The crystal lies 11 meV per atom above another structure of this formula, one from the Materials Project in space group P4/mmm."]}, "run_times": {"this_property": ["Our DFT code, r²SCAN single point with Bader charges (24 atoms, 270 k-points, spin-polarised): 51 s on 16 vCPUs (AMD EPYC)."]}}